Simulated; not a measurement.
{"formula": "LaGe", "space_group": "Pnma", "property": "Bader charges", "method": {"name": "r²SCAN, with Bader's analysis of the density", "program": "our DFT code", "known_error": "In our tests on over 100 crystals, our DFT code's and VASP's mean charges of an element differed by 0.01 e in the median, and by about 0.3 e at most, in perchlorates, where our DFT code's match a calculation with all the electrons."}, "notes": ["A Bader charge is not an oxidation state: in a salt it's usually smaller, and in an alloy it also counts how the atoms share the space.", "Our own script averages the atoms' charges, and gives any maximum of the density on a bond between two like atoms of a non-metal or metalloid to those atoms.", "Electrons between the atoms, as in an electride, count as an atom's unless the density has a maximum there.", "The remaining notes are on the crystal's structure and ground state.", "A real form can lie above another if it is made at high pressure or temperature. DFT can also misrank two forms, as r²SCAN puts rutile above anatase, and hcp Co above bcc."], "caution": "The crystal's structure or ground state is in some doubt; see the notes after the results.", "structure": {"cell": {"a": 8.495, "b": 4.147, "c": 6.13}, "sites": [["La", "4c", 0.1809, 0.25, 0.1169], ["Ge", "4c", 0.0359, 0.25, 0.6297]], "relaxed_in": "r²SCAN", "starting_structure": "a calculated one from the Materials Project"}, "values": {"mean_charges_e": {"La": 1.25, "Ge": -1.25}, "mean_basin_volumes_Å3": {"La": 25.7, "Ge": 28.3}}, "ground_state": {"method": "r²SCAN", "program": "our DFT code", "energy_above_hull_meV_per_atom": 14, "magnetic_order": "antiferromagnetic", "kind_of_order_is_decided_in_this_method": false}, "notes_on_the_results": {"notes": ["The remaining notes are on the crystal's structure and ground state.", "The crystal lies 14 meV per atom above another structure of this formula, a measured one (COD 7222537) in space group Cmcm.", "The magnetic order is undecided, since the lowest states are too close to rank with confidence. Only some starts reach its moments, and DFT often gives such a metal moments that the real one lacks, so this one's may not be real."]}, "run_times": {"this_property": ["Our DFT code, r²SCAN single point with Bader charges, 2 runs (8 atoms, 400 k-points, spin-polarised): 43 to 60 s each on 16 vCPUs (AMD EPYC)."]}}